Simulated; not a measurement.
{"formula": "Pb4Hf2Sb2O13", "space_group": "Imm2", "property": "electric field gradients and quadrupole couplings", "method": {"name": "r²SCAN", "program": "dft", "known_error": "In our tests on 74 crystals, 83 quadrupole couplings of various elements lay typically 10% from the measured ones, and within 25% four times in five, though small ones can be far off."}, "notes": ["The gradients are for atoms at rest. Vzz is the tensor's principal value of largest size. A coupling is the size of eQVzz/h, for the isotope's tabulated quadrupole moment Q (Stone, IAEA, INDC(NDS)-0833, 2021). A site's number counts its element's sites in the structure's order.", "Spin–orbit coupling is left out, which can move the gradients at and beside Pb, Hf and Sb. In our tests it moved some heavy elements' by next to nothing, and Bi's in Bi₂Se₃ by over half.", "We haven't compared a gradient at Pb1 and Pb2 with measurement, so the known error doesn't cover it.", "The remaining notes are on the crystal's structure and ground state.", "The gap in r²SCAN is typically 20 to 30% too narrow, by our tests.", "With spin–orbit coupling a gap in r²SCAN is usually too narrow, so it needn't be nearer the real one than the gap without."], "structure": {"cell": {"a": 7.527, "b": 7.56, "c": 10.646}, "sites": [["Pb", "4c", 0.2468, 0, 0], ["Pb", "4d", 0, 0.2513, 0.2533], ["Hf", "4d", 0, 0.2515, 0.7524], ["Sb", "4c", 0.2507, 0, 0.5022], ["O", "2a", 0, 0, 0.1311], ["O", "2a", 0, 0, 0.435], ["O", "2a", 0, 0, 0.8356], ["O", "2b", 0, 0.5, 0.0674], ["O", "2b", 0, 0.5, 0.6779], ["O", "8e", 0.2014, 0.3127, 0.8785], ["O", "8e", 0.2039, 0.1892, 0.626]], "relaxed_in": "r²SCAN", "starting_structure": "a calculated one from the Materials Project"}, "values": {"sites": {"Pb1": {"Vzz_1e21_V_per_m2": -18.3, "asymmetry": 0.56}, "Pb2": {"Vzz_1e21_V_per_m2": -20.6, "asymmetry": 0.14}, "Hf": {"Vzz_1e21_V_per_m2": -12.3, "asymmetry": 0.73, "isotope": "177Hf", "quadrupole_coupling_size_MHz": 999, "highest_NQR_line_MHz": 202}, "Sb": {"Vzz_1e21_V_per_m2": 7.84, "asymmetry": 0.12, "Vzz_axis": "towards a neighbouring O", "isotope": "121Sb", "quadrupole_coupling_size_MHz": 103, "highest_NQR_line_MHz": 30.8}, "O1": {"Vzz_1e21_V_per_m2": 0.44, "asymmetry": 0.7, "isotope": "17O", "quadrupole_coupling_size_MHz": 0.271, "highest_NQR_line_MHz": 0.075}, "O2": {"Vzz_1e21_V_per_m2": 8.99, "asymmetry": 0.75, "isotope": "17O", "quadrupole_coupling_size_MHz": 5.56, "highest_NQR_line_MHz": 1.53}, "O3": {"Vzz_1e21_V_per_m2": -2.27, "asymmetry": 0.53, "isotope": "17O", "quadrupole_coupling_size_MHz": 1.41, "highest_NQR_line_MHz": 0.402}, "O4": {"Vzz_1e21_V_per_m2": 9.45, "asymmetry": 0.55, "isotope": "17O", "quadrupole_coupling_size_MHz": 5.85, "highest_NQR_line_MHz": 1.67}, "O5": {"Vzz_1e21_V_per_m2": -1.74, "asymmetry": 0.06, "isotope": "17O", "quadrupole_coupling_size_MHz": 1.08, "highest_NQR_line_MHz": 0.323}, "O6": {"Vzz_1e21_V_per_m2": 7.36, "asymmetry": 0.11, "isotope": "17O", "quadrupole_coupling_size_MHz": 4.56, "highest_NQR_line_MHz": 1.36}, "O7": {"Vzz_1e21_V_per_m2": 7.41, "asymmetry": 0.21, "isotope": "17O", "quadrupole_coupling_size_MHz": 4.58, "highest_NQR_line_MHz": 1.36}}}, "ground_state": {"method": "r²SCAN", "program": "dft", "energy_above_hull_meV_per_atom": 0, "magnetic_order": "none"}, "notes_on_the_results": {"notes": ["Among the atoms of Sb, Vzz lies along 2 different directions.", "By Löwdin's projections, Sb's p orbital along the axis of Vzz holds 0.58 electrons, and the two across it 0.59 each on average. These counts move charge from anions to cations, so they compare only between sites with like neighbours, and to about 0.03 electron. In our tests an imbalance of under 0.2 electron followed the gradient poorly."]}, "run_times": {"this_property": ["r²SCAN single point with electric field gradients (21 atoms, 5×5×5 k-mesh): 54 s on 4 vCPUs (Intel Xeon).", "r²SCAN single point (21 atoms, 5×5×5 k-mesh): 1.9 min on 4 vCPUs (Intel Xeon).", "Together these used 11 vCPU-minutes."]}}